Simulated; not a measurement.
{"formula": "Zr5CuBi3", "space_group": "P6_3/mcm", "property": "phonon-limited electrical resistivity", "method": {"name": "Harmonic phonons and their coupling to the electrons by linear response in PBEsol, with spin–orbit coupling, and then the Boltzmann equation, whose result our own script scales to the converged plasma energy", "program": "dft", "known_error": "In our tests on 16 heavy metals it gave 0.6 to 1.3 times the measured resistivities, and typically 0.85 times."}, "notes": ["The mesh of phonons stands for a supercell 12 Å wide. The electrons' smearing of 0.4 eV, with which the phonons were calculated, can hide a weak charge-density wave. For the sums over the Fermi surface, the phonons and their coupling were interpolated onto a much denser mesh.", "The resistivity that is given without an axis is the inverse of the conductivity's mean over directions, the mean free path is a mean too, and the plasma energy a root mean square.", "In our tests on 19 superconductors, which were without spin–orbit coupling, λ in PBEsol missed the value inferred from experiment by a factor of 1.4 on average.", "It's in PBEsol since we don't run r²SCAN's linear response with spin–orbit coupling."], "caution": "Some of these results are doubtful; see the notes after them.", "values": {"resistivity_300K_microohm_cm": 51, "resistivity_by_axis_300K_microohm_cm": {"a": 110, "c": 25}, "resistivity_rise_300K_percent_per_K": 0.35, "resistivity_77K_microohm_cm": 9.1, "resistivity_of_8nm_wire_along_best_of_three_axes_300K_microohm_cm": 33, "current_weighted_mean_free_path_300K_nm": 5.2, "drude_lifetime_300K_fs": 13, "electronic_thermal_conductivity_by_wiedemann_franz_300K_W_per_m_K": 14, "plasma_energy_eV": 2.7, "plasma_energy_by_axis_eV": {"a": 1.8, "c": 3.9}, "root_mean_square_fermi_speed_1e6_m_per_s": 0.35, "states_of_both_spins_at_fermi_level_per_eV_per_atom": 0.49, "electron_phonon_coupling_lambda": 0.3, "transport_electron_phonon_coupling": 0.34, "phonon_energy_below_which_half_of_the_transport_coupling_lies_meV": 13, "phonon_energy_below_which_half_of_the_resistivity_at_77K_lies_meV": 10}, "structure": {"cell": {"a": 8.778, "c": 5.907}, "sites": [["Zr", "4d", "1/3", "2/3", 0], ["Zr", "6g", 0.2582, 0, 0.25], ["Cu", "2b", 0, 0, 0], ["Bi", "6g", 0.6137, 0, 0.25]], "relaxed_in": "r²SCAN", "starting_structure": "a measured one from the Crystallography Open Database"}, "ground_state": {"method": "r²SCAN", "program": "dft", "energy_above_hull_meV_per_atom": 0, "magnetic_order": "none"}, "notes_on_the_results": {"notes": ["The values aren't for the structure given, but for the one to which it relaxes again in PBEsol without spin–orbit coupling, where its volume is 3.0% smaller.", "In μΩ cm, the resistivity is 1207 times the transport coupling, λ_tr, over the square of the plasma energy in eV, times 0.97 for how fully 300 K excites the phonons, and times 0.95 for the rest: the current favours the states that scatter least, and the bands change within kT of the Fermi level. The rise with temperature and the value at 77 K are by Ziman's formula, which at 77 K lay 10 to 80% above the full Boltzmann equation in our tests.", "The wire is a square one along c, the best of three directions at right angles, whose walls scatter every electron diffusely. Wires in other directions may differ: in our two tests on cubic metals, they gave up to 7% more in NiAl, and about twice as much in ReO₃.", "The mean free path isn't scaled to the converged plasma energy, and its convergence with the mesh for the Fermi surface wasn't checked. With an eighth of the points on the mesh for the Fermi surface, the resistivity comes out 1% lower, and the wire's differs by 2%. The full mesh's density of states is within 3% of the converged one. The phonons' own mesh wasn't refined."]}, "run_times": {"this_property": ["PBEsol single point, 2 runs (18 atoms): 9 s (36 k-points) and 23 s (324 k-points) on 4 vCPUs (AMD EPYC).", "PBEsol relaxation (18 atoms, 175 k-points, 6 steps): 8 s on 16 vCPUs (AMD EPYC).", "PBEsol+SOC DFPT electron–phonon coupling with its ground state, Boltzmann resistivity and Eliashberg equations (18 atoms, 6×6×6 k-mesh, 2×2×2 q-mesh, 14×14×14 fine k- and q-mesh): 71 min on 60 vCPUs (AMD EPYC).", "Together these used 71 vCPU-hours."]}}